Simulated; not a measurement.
{"formula": "Rb2PdMoS4", "space_group": "Fddd", "property": "relaxed structure and formation energy", "method": {"name": "r²SCAN+rVV10", "program": "dft"}, "notes": ["A learned potential took the relaxation's first steps, and DFT finished it. No distortion of lower symmetry was looked for, except any that an order of spins or orbitals brings, so the crystal may be unstable against one.", "The hull is built from a list of measured and predicted phases of these elements, in the same method. Most of those were relaxed by a learned potential and then loosely by DFT, which in a few left the potential's cell as it was.", "In our tests the cohesive energies of 22 transition metals missed by 0.4 eV per atom on average, and a compound carries its elements' errors in proportion.", "Our list of phases has no other structure of this formula, so none was compared."], "caution": "Some of these results are doubtful; see the notes after them.", "structure": {"origin_choice": 2, "cell": {"a": 5.571, "b": 13.286, "c": 23.217}, "sites": [["Rb", "16g", 0.125, 0.125, 0.3016], ["Pd", "8a", 0.125, 0.125, 0.125], ["Mo", "8b", 0.125, 0.125, 0.625], ["S", "32h", 0.0999, 0.275, 0.8194]], "relaxed_in": "r²SCAN+rVV10", "before_relaxation": {"source": "a calculated one from the Alexandria database", "space_group": "Fddd", "origin_choice": 2, "cell": {"a": 5.626, "b": 13.723, "c": 23.924}, "sites": [["Rb", "16g", 0.125, 0.125, 0.3019], ["Pd", "8a", 0.125, 0.125, 0.125], ["Mo", "8b", 0.125, 0.125, 0.625], ["S", "32h", 0.0987, 0.2778, 0.8204]]}}, "values": {"formation_energy_eV_per_atom": -1.018, "energy_above_hull_meV_per_atom": 24, "cohesive_energy_eV_per_atom": 4.07, "band_gap_eV": 0.76, "gap_is_direct": false, "least_direct_gap_eV": 0.99, "density_g_per_cm3": 3.88, "volume_Å3_per_atom": 26.85, "magnetic_order": "none", "dimensions_of_bonding": 3, "is_polar": false, "nearest_neighbours_Å": {"Mo–S": 2.24, "Pd–S": 2.4, "Rb–S": 3.34}, "neighbours": {"Rb": "8 S at 3.34 to 3.60 Å", "Pd": "4 S at 2.40 Å and 2 Mo at 2.79 Å [PdS₄ tetrahedron, angles 101 to 115°]", "Mo": "4 S at 2.24 Å and 2 Pd at 2.79 Å [MoS₄ tetrahedron]", "S": "1 Mo at 2.24 Å, 1 Pd at 2.40 Å (Mo–S–Pd 74°) and 4 Rb at 3.34 to 3.60 Å"}, "shortest_distances_of_other_pairs_Å": {"Rb–Pd": 3.98, "Rb–Mo": 3.98}, "lowest_mixture_of_other_formulas": [{"formula": "Rb2PdS2", "space_group": "Immm", "share_of_atoms": 0.625, "formation_energy_eV_per_atom": -1.072, "structure_is_by_analogy": true}, {"formula": "MoS2", "space_group": "P6_3/mmc", "share_of_atoms": 0.375, "formation_energy_eV_per_atom": -0.991, "structure_is_from": "the Materials Project"}], "energy_above_that_mixture_meV_per_atom": 24}, "notes_on_the_results": {"notes": ["Through its 4 S, Pd shares edges with 2 Mo. Through its 4 S, Mo shares edges with 2 Pd. That count leaves out Rb.", "The formation energy is relative to bcc Rb, fcc Pd (ferromagnetic in r²SCAN+rVV10, unlike the real metal; the moments lower that metal by about 10 meV per Pd atom), bcc Mo and orthorhombic S₈.", "No moments survive from a start with parallel spins.", "The band gap is indirect, from a point near k = (0.56, 0, 0) to Γ. The least direct gap lies at a point near k = (0.46, 0.01, 0.02). Here k is in the reciprocal axes of the conventional cell.", "At its size, the gap in r²SCAN+rVV10 is typically 20 to 40% too narrow, by our tests, and can be under half the real one."], "on_the_method": {"known_error": "On compounds with a large volume per atom in our tests, it missed measured formation enthalpies by 0.06 eV per atom and volumes by 1.7% on average. Its competing phases and elements may have used any of our builds. Put on one zero, their energies agreed within 0.13 meV per atom in nine of ten, but about one magnetic run in fifty ended in another state."}}, "run_times": {"relaxation_and_ground_state": ["The learned potential PET-MAD, first guess at the structure, which DFT may not use (16 atoms): 10 s on 4 vCPUs (Intel Xeon).", "r²SCAN+rVV10 single point (16 atoms, 20 k-points, spin-polarised): 21 s on 4 vCPUs (AMD EPYC).", "r²SCAN+rVV10 single point (16 atoms, 120 k-points): 8 s on 16 vCPUs (AMD EPYC).", "r²SCAN+rVV10 relaxation (16 atoms, 48 k-points, 6 steps): 10 s on 16 vCPUs (AMD EPYC).", "r²SCAN+rVV10 single point with band energies, 3 runs (16 atoms, 81 k-points): from 9 s (bands at 27 k-points) to 12 s (bands at 74 k-points) on 16 vCPUs (AMD EPYC), summing to 31 s.", "Together these used 15 vCPU-minutes."]}}